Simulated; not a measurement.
{"formula": "Sr2Ag4InAl3", "space_group": "P-4m2", "property": "orbital make-up of the electronic states", "method": {"name": "r²SCAN, with Löwdin's projections of the states", "program": "our DFT code", "known_error": "In our tests on 61 crystals, our DFT code and VASP agreed within 0.05 eV on a centre and 1 point on a share nine times in ten, but another choice of orbitals often changes a share by 10 to 60% of itself, and typically moves a centre by 0.1 eV, or by 0.3 for an early metal's d and 0.7 for a metal's p."}, "notes": ["Our DFT code projects the states on free atoms' orbitals, made orthogonal by Löwdin's method, and our own script averages over energy, so counts and shares are approximate.", "A shell's centre is the mean energy of the middle 80% of its filled states, over all its element's atoms, and its marks are the means around their 10% and 90% points. Its count includes its share of the bonds, so a formally empty shell has one too.", "Energies are from the Fermi level, and states are counted down to −12 eV, or −17 for In 5s, In 5p and Al 3p. A shell may have gaps between its marks, so its centre is a mean and needn't be a level. Weight in a distant band can pull a mark far out, and the centre too.", "Densities of states are of both spins, and are converged to about 5%, except beside narrow peaks and in dips. Those at the Fermi level are averaged over about 0.1 eV, so beside a steep edge they take in its tail.", "The rest of the states lies in shells that aren't named, such as most elements' outer s, or in no orbital, as between the atoms. Most metals' empty p shells aren't projected on, so their neighbours' counts and shares take in part of that weight.", "The empty d shell of Sr is projected on for the shares, and not for the counts.", "The d shell of Sr is wide enough to take in part of the neighbours' states, so its weight at the Fermi level can be too high.", "These states are calculated without spin–orbit coupling, which would split In 5p."], "structure": {"cell": {"a": 4.541, "c": 11.062}, "sites": [["Sr", "2g", 0, 0.5, 0.2451], ["Ag", "1a", 0, 0, 0], ["Ag", "1b", 0.5, 0.5, 0], ["Ag", "2g", 0, 0.5, 0.6454], ["In", "1c", 0.5, 0.5, 0.5], ["Al", "1d", 0, 0, 0.5], ["Al", "2g", 0, 0.5, 0.8821]], "relaxed_in": "r²SCAN", "starting_structure": "a calculated one from the Alexandria database"}, "values": {"filled_shells": {"Ag 4d": {"electrons_per_atom": 9.8, "centre_eV": -5.37, "lower_mark_eV": -6.1, "upper_mark_eV": -4.6}, "In 5s": {"electrons_per_atom": 1.3, "centre_eV": -5.58, "lower_mark_eV": -8.0, "upper_mark_eV": -1.7}, "In 5p": {"electrons_per_atom": 2.5, "centre_eV": -2.52, "lower_mark_eV": -6.2, "upper_mark_eV": -0.3}, "Al 3p": {"electrons_per_atom": 2.6, "centre_eV": -2.27, "lower_mark_eV": -5.9, "upper_mark_eV": -0.3}}, "states_at_the_fermi_level_per_eV_per_atom": 0.45, "mean_states_per_eV_per_atom_in_ranges_from_the_fermi_level": {"−1.5 to 0 eV": 0.45, "−0.3 to 0 eV": 0.51, "0 to 0.3 eV": 0.43, "0 to 1.5 eV": 0.38}, "shares_at_the_fermi_level_percent": {"Al 3p": 44, "Sr 4d": 25, "In 5p": 11, "Ag 4d": 6, "In 5s": 1, "the rest": 13}, "states_at_the_fermi_level_per_eV_per_atom_of_its_element": {"Sr 4d": 0.58, "Ag 4d": 0.064, "In 5s": 0.045, "In 5p": 0.52, "Al 3p": 0.66}}, "ground_state": {"method": "r²SCAN", "program": "our DFT code", "energy_above_hull_meV_per_atom": 72, "magnetic_order": "none"}, "notes_on_the_results": {"notes": ["Within 1.5 eV of the Fermi level the density of states, per eV and atom and averaged over about 0.1 eV, is highest (0.55) at −0.30 eV. Within 1.5 eV of the Fermi level it is lowest (0.32) at the upper end of that range."]}, "run_times": {"this_property": ["Our DFT code, r²SCAN single point with density of states, 2 runs (10 atoms, 256 k-points, 1,350-point k-mesh for the density of states): 35 to 37 s each on 16 vCPUs (AMD EPYC).", "Of these, the runs added for the analysis of the shells (methods run: r²SCAN) used 9.9 vCPU-minutes.", "Of these, the runs added for the analysis of the Fermi level (methods run: r²SCAN) used 9.3 vCPU-minutes.", "A calculation may also rest on runs that weren't added for it."]}}